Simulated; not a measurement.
{"formula": "Tl2CrNp2S6", "space_group": "C2/m", "property": "orbital make-up of the electronic states", "method": {"name": "r²SCAN+rVV10, with Löwdin's projections of the states", "program": "our DFT code", "known_error": "In our tests on 61 crystals, our DFT code and VASP agreed within 0.05 eV on a centre and 1 point on a share nine times in ten, but another choice of orbitals often changes a share by 10 to 60% of itself, and typically moves a centre by 0.1 eV, or by 0.3 for an early metal's d and 0.7 for a metal's p."}, "notes": ["Our DFT code projects the states on free atoms' orbitals, made orthogonal by Löwdin's method, and our own script averages over energy, so counts and shares are approximate.", "A shell's centre is the mean energy of the middle 80% of its filled states, over all its element's atoms, and its marks are the means around their 10% and 90% points. Its count includes its share of the bonds, so a formally empty shell has one too.", "Energies are from the valence-band top, and states are counted down to −12 eV, or −17 for Tl 6s, Tl 6p, Cr 3d, Np 6d and S 3p. A shell may have gaps between its marks, so its centre is a mean and needn't be a level. Weight in a distant band can pull a mark far out, and the centre too.", "In reality the 5f states of Np are much changed by spin–orbit coupling and by correlation, which are left out, so their figures are only a rough guide.", "The shares of the highest filled and the lowest empty state are means over any states that are degenerate with them. Those within 0.3 eV can differ, since a flatter band nearby can outweigh that state.", "The rest of the states lies in shells that aren't named, such as most elements' outer s, or in no orbital, as between the atoms. Most metals' empty p shells aren't projected on, so their neighbours' counts and shares take in part of that weight.", "The d shell of Np is wide enough to take in part of the neighbours' states, so its weight in the filled states can be too high.", "These states are calculated without spin–orbit coupling, which would split Tl 6p.", "The remaining notes are on the crystal's structure and ground state.", "A partly filled 5f shell has several states in r²SCAN, and a calculation can end in one that is up to 0.1 eV per atom above the lowest, with another gap and another ranking of the magnetic orders.", "The ground state's moments on neptunium are the spins alone, without the orbital moments that spin–orbit coupling brings. The real moments on neptunium, and their order, may be quite different, or they may vanish.", "r²SCAN puts the filled 5f levels of neptunium too high and the empty ones too low, so the real gap may be much wider than r²SCAN's. The ground state leaves out spin–orbit coupling, which may narrow or close its gap.", "r²SCAN+rVV10 can choose the wrong magnetic order, or give one to a crystal that really has none."], "caution": "The crystal's structure or ground state is in some doubt; see the notes after the results.", "structure": {"cell": {"a": 6.765, "b": 11.485, "c": 7.779, "beta": 107.26}, "sites": [["Tl", "4g", 0, 0.1729, 0], ["Cr", "2c", 0, 0, 0.5], ["Np", "4h", 0, 0.3321, 0.5], ["S", "4i", 0.2339, 0, 0.307], ["S", "8j", 0.2217, 0.1524, 0.6913]], "relaxed_in": "r²SCAN+rVV10", "starting_structure": "a calculated one from the Alexandria database"}, "values": {"filled_shells": {"Tl 6s": {"electrons_per_atom": 1.9, "centre_eV": -5.05, "lower_mark_eV": -6.6, "upper_mark_eV": -1.8}, "Tl 6p": {"electrons_per_atom": 0.9, "centre_eV": null, "lower_mark_eV": null, "upper_mark_eV": -2.0}, "Cr 3d": {"electrons_per_atom": 4.6, "centre_eV": -2.79, "lower_mark_eV": -4.9, "upper_mark_eV": -1.4}, "Np 6d": {"electrons_per_atom": 2.1, "centre_eV": null, "lower_mark_eV": null, "upper_mark_eV": -2.1}, "Np 5f": {"electrons_per_atom": 4.0, "centre_eV": -1.0, "lower_mark_eV": -2.6, "upper_mark_eV": -0.2}, "S 3p": {"electrons_per_atom": 4.5, "centre_eV": -3.16, "lower_mark_eV": -4.9, "upper_mark_eV": -1.8}}, "shares_within_0.3_eV_of_the_valence_band_top_percent": {"Np 5f": 81, "S 3p": 10, "Np 6d": 4, "Cr 3d": 2, "Tl 6p": 1, "the rest": 2}, "shares_within_0.3_eV_of_the_conduction_band_bottom_percent": {"Np 5f": 62, "S 3p": 12, "Cr 3d": 11, "Np 6d": 9, "Tl 6p": 3, "the rest": 3}, "shares_of_the_highest_filled_state_percent": {"Np 5f": 76, "S 3p": 17, "Np 6d": 3, "Cr 3d": 1, "Tl 6s": 1, "Tl 6p": 1, "the rest": 2}, "shares_of_the_lowest_empty_state_percent": {"Np 5f": 53, "Cr 3d": 17, "S 3p": 11, "Np 6d": 10, "Tl 6p": 5, "the rest": 4}, "other_spins_edge_below_the_valence_band_top_eV": 1.04, "other_spins_edge_above_the_conduction_band_bottom_eV": 0.81, "top_and_bottom_have_opposite_spins": false}, "ground_state": {"method": "r²SCAN+rVV10", "program": "our DFT code", "energy_above_hull_meV_per_atom": null, "magnetic_order": "ferromagnetic"}, "notes_on_the_results": {"notes": ["Part of Tl 6p lies far down, among the s bands, which pull its lower mark down to −12.9 eV, and can pull its centre too, which comes out at −5.12 eV, so neither is given as a value.", "Part of Np 6d lies far down, among the s bands, which pull its lower mark down to −13.0 eV, and can pull its centre too, which comes out at −5.15 eV, so neither is given as a value.", "The remaining notes are on the crystal's structure and ground state.", "An order of the f orbitals shifts atoms by up to 0.05 Å, which is averaged out in the structure that is given.", "The d and f electrons can settle in several states here, and a plain start needn't reach the lowest. So after a first relaxation and search of the magnetic orders, our DFT code searched for it, on coarse settings and with no symmetry imposed. The r²SCAN+rVV10 structure and order were then found again, starting from that search's orbitals, which may have less symmetry than the structure that is given. A lower state may still exist, as in a larger cell. The crystal isn't compared with competing phases, since their orbitals weren't searched in that way. The ground state wasn't run with spin–orbit coupling, since such a run can't be started from chosen orbitals here."]}, "run_times": {"this_property": ["Our DFT code, r²SCAN+rVV10 single point with density of states (11 atoms, 100 k-points, 800-point k-mesh for the density of states, spin-polarised): 6.0 min on 16 vCPUs (Intel Xeon)."]}}